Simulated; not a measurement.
{"film": "hydrogenated amorphous silicon nitride (SiN:H) with 20% H", "gas": "CH₃OH", "bond": "Si–N", "reaction": "Si–N + CH₃OH → Si–OCH₃ + H–N", "method": "Plane-wave PAW DFT in VASP 6.6.1, at Γ, in fixed periodic cells with one molecule and no spin. The learned potential PET-MAD, with D3(BJ), proposed paths from each bond's roomiest sides, chose the bonds that DFT repeats, and chose the optimiser's steps. r²SCAN+rVV10 converged every minimum and saddle on its own forces at 400 eV, and relaxed down both sides of each saddle. Vibrations, and the energies that an outcome or a doubt quotes, are also at those settings. The other energies are single points at those structures, at 600 eV and with harder PAW datasets for most non-metals, in r²SCAN+rVV10, r²SCAN, rev-vdW-DF2 and PBE0-D3(BJ), of which the last three may prefer other structures. The top and the products were also tried as a triplet and with opposed spins, in r²SCAN+rVV10.", "cells": "The film is modelled by 5 periodic cells, with no surface, which were chosen from 12 for a low energy and a wide gap. Each was built from chosen groups, with no dangling bond, by Wooten, Winer and Weaire's bond switching on our own rough springs, at a chosen 2.5 g/cm³, so its chemistry is assumed, and a deposited film has more defects. The learned potential PET-MAD-S 1.6 then relaxed each, with or without a brief anneal, and kept whichever of 40 or more local disturbances lowered it, and r²SCAN+rVV10 relaxed it to zero stress. Relaxing them left one twofold N, in the fourth. This record uses 3 of them, with their atoms relaxed again in VASP.", "atoms_in_a_cell": {"Si": 44, "N": 62, "H": 26}, "check_against_measurements": "These reactions missed our check against the literature, which is thin, and covers only H₂O and H₂ at Si–O, Ge–O, Si–Si and Si–N. With zero-point energies, r²SCAN+rVV10's lowest energies of reaction were 0.5 to 1.6 eV under four measured enthalpies, in silica, a sodium silicate and amorphous silicon, with one sign right. That mean error of 1.1 eV, or 530% of their size, misses both our first mark of 35% and the looser 0.3 eV that replaced it. Looking afterwards, we found each measured value between our lowest and typical ones, so these quickly made cells' most strained bonds are probably weaker than those that such measurements see. Only two of three measured orders were right, as H₂ came out harder to free from silicon than from its nitride. Two barriers met their mark of 25% on average, which says little: H₂'s release from silicon was 36% too high, and SiO₂'s typical barrier for H₂O matched a value that a model only extrapolates from the growth of cracks.", "known_errors": "In 14 such reactions of small molecules, all four functionals put the top too low against CCSD(T), by 0.16 to 0.23 eV on average (12 to 18%). So their agreement doesn't bound the error, and a rate may be 10³ to 10⁴ times too high at 25 °C, though tunnelling would raise the true one. Their energies of reaction were 0.03 to 0.05 eV off (4 to 8%). At 26 bonds in films, none of them a sulphide or selenide, our second DFT code agreed in r²SCAN+rVV10 to about 0.01 eV (1 to 2%). So did a 2×2×2 mesh, but for In₂O₃ and silicon's Si–Si, where it was 0.05 to 0.08 eV higher (3 to 13%). The search can miss the molecule's lowest pose near a bond, which leaves a barrier too low. The rest is by the learned potential. In a cell twice as wide, tops moved by 0.05 eV on average (3%) and products by 0.08 eV (13%), mostly down. The choice of random bonds leaves a typical value unsure by about 0.2 eV (11% of a top, and 27% of an energy of reaction), and a lowest value depends on these cells' few most strained bonds. In eight cases of silicon's compounds with no metal, a search with twice the effort moved no lowest or median top or energy of reaction by over 0.07 eV (7% of their mean size).", "definitions": "The molecule H–Y splits across one of the film's bonds M–X, to give M–Y and X–H. Here M is Si, X is N, and Y is the molecule's O. Energies over the free gas include the strain of making room in a cell of fixed volume, which a surface would spare, and which can outweigh the bonds' own energies in a dense film or for a large molecule. The molecule reacts alone, inside the film. A second molecule, a surface, a charge or a radical can lower the barrier greatly. Other reactions, as where H goes to an atom that isn't bonded to M, weren't searched, and may be easier or end lower. These products too may lie lower once they have moved further apart. The top is the path's highest saddle, and the barrier counts from the lowest minimum found before it, which is usually the intact molecule near the bond or bound to M. Its way through the film to that minimum isn't included, and may be the slower step. The potential also proposed other forms of the molecule and of the products near the path's two ends, and the ways between those and the path weren't followed. The energy of reaction is that of the products' lowest form found. Where the film relaxed lower once the gas was taken away, energies count from that. Rates are for one bond, by harmonic transition-state theory, with no tunnelling or back reaction. Only the molecule, M, X and X's own H vibrate, none more softly than 60 cm⁻¹. A prefactor goes with the barrier as given, and so holds the zero-point term. The rate at 1 bar is the rate once there times the chance that a molecule is there, in equilibrium with an ideal gas, and free energies have each gas at 1 bar. The film needn't last at these temperatures.", "search": "The cells have 504 such bonds. The potential searched 24 at random, and 24 more whose tops or products were their cell's lowest in a quicker look at the rest. At the random ones it found a saddle at 10, products that didn't last at 8, other bonds reacting too or instead at 4, no path at 1 and the molecule falling apart once it was put there at 1. Those counts aren't DFT's.", "summary_eV": {"the lowest top over the free gas": {"note": "Of the 5 bonds studied, the molecule falls apart with no barrier once it's put there at 1. The lowest start with no barrier lies about 0.1 eV over the free gas, in r²SCAN+rVV10."}, "the barrier at the bond with the lowest top": {"note": "Of the 5 bonds studied, the molecule falls apart with no barrier once it's put there at 1."}, "the lowest energy of reaction": {"r²SCAN+rVV10": -1.31, "r²SCAN": -0.87, "rev-vdW-DF2": -0.98, "PBE0-D3(BJ)": -1.4, "note": "With the gas taken from the path's start, the film relaxes to a form 0.13 eV over its first, so energies over the bare film may be too high by as much."}, "a typical top over the free gas": {"r²SCAN+rVV10": 2.75, "r²SCAN": 3.22, "rev-vdW-DF2": 2.87, "PBE0-D3(BJ)": 2.63, "note": "It's over 3 bonds. The potential found a path of this reaction's own at only 11 of 24 random bonds. M and X stay bonded at 3 of them. A doubt at one of them: With the gas taken from the path's start, the film relaxes to a form 0.16 eV over its first, so energies over the bare film may be too high by as much, and the barrier off by as much. The path's stretches weren't all joined by saddles' own descents, so it may have a further hump. The path's own end is only 0.00 eV under its top, so the way on to the products' lowest form may pass higher."}, "a typical energy of reaction": {"r²SCAN+rVV10": 2.08, "r²SCAN": 2.55, "rev-vdW-DF2": 2.23, "PBE0-D3(BJ)": 1.95, "note": "It's over 3 bonds. The potential found a path of this reaction's own at only 11 of 24 random bonds. M and X stay bonded at 3 of them. A doubt at one of them: With the gas taken from the path's start, the film relaxes to a form 0.16 eV over its first, so energies over the bare film may be too high by as much, and the barrier off by as much."}}, "methods_agree_on": {"the sign of the lowest energy of reaction": true, "the sign of a typical energy of reaction": true, "the order of the bonds' tops": true, "the order of their energies of reaction": true}, "bonds": [{"cell": 2, "atoms_M_and_X": [23, 56], "chosen_for": "being typical", "no_result": "r²SCAN+rVV10 gave no result here. The products fell back."}, {"cell": 2, "atoms_M_and_X": [23, 101], "chosen_for": "being typical", "outcome": "The path has one saddle. The molecule rests on another atom than M, and the barrier includes its move from there, where it may split more easily. M and X stay bonded in the products.", "over_the_free_gas_and_the_bare_film_eV": {"top": {"r²SCAN+rVV10": 2.54, "r²SCAN": 3.03, "rev-vdW-DF2": 2.6, "PBE0-D3(BJ)": 2.49}, "products": {"r²SCAN+rVV10": 1.83, "r²SCAN": 2.31, "rev-vdW-DF2": 1.96, "PBE0-D3(BJ)": 1.73}}, "r²SCAN+rVV10": {"zero-point_energies_to_add_eV": {"before the top": 0.1, "top": 0.04, "products": 0.19}, "top's_imaginary_wavenumber_with_the_rest_of_the_film_held_per_cm": 668, "bare_film": {"X's_neighbours_Å": "H 1.03, Si 1.75, Si 1.76", "angles_at_X_from_M_degrees": [103, 121], "distances_Å": {"M–X": 1.76}, "Bader_charges": {"M": 3.08, "X": -1.95}, "gap_at_Γ_eV": {"r²SCAN+rVV10": 4.42, "PBE0-D3(BJ)": 6.19}}, "before the top": {"distances_Å": {"M–X": 1.8, "M–Y": 4.07, "Y–H": 1.05, "X–H": 1.62}, "Bader_charges": {"M": 3.08, "X": -1.91, "Y": -1.38, "H": 0.66}, "Y's_neighbours_Å": "H 1.05, C 1.41, Si 1.77", "other_bonds_changed": {"made": {"Si–O(Y)": 1}}, "gap_at_Γ_eV": {"r²SCAN+rVV10": 4.38, "PBE0-D3(BJ)": 6.06}}, "top": {"distances_Å": {"M–X": 1.87, "M–Y": 2.23, "Y–H": 1.27, "X–H": 1.17}, "Bader_charges": {"M": 3.06, "X": -1.91, "Y": -1.25, "H": 0.56}, "gap_at_Γ_eV": {"r²SCAN+rVV10": 4.22, "PBE0-D3(BJ)": 5.97}}, "products": {"distances_Å": {"M–X": 1.91, "M–Y": 1.78, "Y–H": 2.09, "X–H": 1.02}, "Bader_charges": {"M": 3.1, "X": -1.79, "Y": -1.37, "H": 0.47}, "Y's_neighbours_Å": "C 1.40, Si 1.78", "gap_at_Γ_eV": {"r²SCAN+rVV10": 4.13, "PBE0-D3(BJ)": 5.87}}, "rates": {"25 °C": {"log10_prefactor_per_s": 13.4, "log10_rate_at_1_bar_per_s": -40.8, "its_range_over_the_methods": [-49.1, -40.0], "free_energy_of_reaction_eV": 2.61}, "400 °C": {"log10_prefactor_per_s": 12.9, "log10_rate_at_1_bar_per_s": -16.7, "its_range_over_the_methods": [-20.4, -16.4], "free_energy_of_reaction_eV": 3.43}, "900 °C": {"log10_prefactor_per_s": 12.7, "log10_rate_at_1_bar_per_s": -8.4, "its_range_over_the_methods": [-10.5, -8.2], "free_energy_of_reaction_eV": 4.49}}}}, {"cell": 2, "atoms_M_and_X": [25, 96], "chosen_for": "a low top and low products", "outcome": "The intact molecule has a shallow minimum there, from which a scan found no hump of over 0.06 eV.", "over_the_free_gas_and_the_bare_film_eV": {"before the top": {"r²SCAN+rVV10": 0.1, "r²SCAN": 0.55, "rev-vdW-DF2": 0.33, "PBE0-D3(BJ)": 0.06}, "products": {"r²SCAN+rVV10": -1.31, "r²SCAN": -0.87, "rev-vdW-DF2": -0.98, "PBE0-D3(BJ)": -1.4}}, "r²SCAN+rVV10": {"zero-point_energies_to_add_eV": {"before the top": 0.07, "products": 0.11}, "bare_film": {"M's_neighbours_Å": "H 1.49, N 1.69, N 1.79, N 1.79", "X's_neighbours_Å": "H 1.03, Si 1.79, Si 1.79", "angles_at_X_from_M_degrees": [109, 136], "distances_Å": {"M–X": 1.79}, "Bader_charges": {"M": 3.0, "X": -1.95}, "gap_at_Γ_eV": {"r²SCAN+rVV10": 4.42, "PBE0-D3(BJ)": 6.19}}, "before the top": {"distances_Å": {"M–X": 1.91, "M–Y": 1.86, "Y–H": 1.01, "X–H": 1.77}, "Bader_charges": {"M": 3.04, "X": -1.9, "Y": -1.34, "H": 0.66}, "Y's_neighbours_Å": "H 1.01, C 1.44, Si 1.86", "gap_at_Γ_eV": {"r²SCAN+rVV10": 4.39, "PBE0-D3(BJ)": 6.09}}, "products": {"distances_Å": {"M–X": 2.6, "M–Y": 1.65, "Y–H": 2.69, "X–H": 1.02}, "Bader_charges": {"M": 3.04, "X": -1.59, "Y": -1.41, "H": 0.44}, "Y's_neighbours_Å": "C 1.41, Si 1.65", "gap_at_Γ_eV": {"r²SCAN+rVV10": 4.3, "PBE0-D3(BJ)": 5.98}}, "atoms_about_M_in_the_products_Å": "Si(M) 0.00 0.00 0.00; H 0.99 -0.12 1.09; O(Y) -1.60 0.00 0.40; N 0.21 1.68 -0.29; N 0.26 -0.86 -1.48; H -0.53 -1.41 -1.82; H 0.75 2.22 0.38; N(X) -0.09 -2.24 1.32; H 0.76 -1.90 1.78; C -2.57 -0.87 -0.15; H 2.58 1.20 0.44; H -2.53 -0.90 -1.25; H(H) -0.87 -2.06 1.96; H -2.44 -1.88 0.24; H -2.99 1.53 0.72; H -3.55 -0.49 0.14; Si 0.10 -3.91 0.96; H -1.27 -0.45 3.98; N 1.71 -4.03 0.22; H -3.29 -0.62 2.90; N -1.05 -4.51 -0.19; N -2.54 -3.89 1.73; N -0.16 -4.80 2.46", "rates": {"25 °C": {"free_energy_of_reaction_eV": -0.66}, "400 °C": {"free_energy_of_reaction_eV": 0.03}, "900 °C": {"free_energy_of_reaction_eV": 0.91}}}, "doubts": ["Some of these results are doubtful; see the notes after them."], "notes_on_the_results": {"doubts": ["With the gas taken from the path's start, the film relaxes to a form 0.13 eV over its first, so energies over the bare film may be too high by as much."]}}, {"cell": 2, "atoms_M_and_X": [25, 104], "chosen_for": "a low top", "outcome": "The path has one saddle. The barrier counts from another minimum of the molecule's, which lies 0.21 eV under the path's start.", "over_the_free_gas_and_the_bare_film_eV": {"before the top": {"r²SCAN+rVV10": -0.3, "r²SCAN": 0.16, "rev-vdW-DF2": -0.13, "PBE0-D3(BJ)": -0.34}, "top": {"r²SCAN+rVV10": 0.08, "r²SCAN": 0.52, "rev-vdW-DF2": 0.31, "PBE0-D3(BJ)": 0.07}, "products": {"r²SCAN+rVV10": -0.91, "r²SCAN": -0.49, "rev-vdW-DF2": -0.56, "PBE0-D3(BJ)": -0.99}}, "barrier_eV": {"r²SCAN+rVV10": 0.37, "r²SCAN": 0.36, "rev-vdW-DF2": 0.44, "PBE0-D3(BJ)": 0.41}, "r²SCAN+rVV10": {"zero-point_energies_to_add_eV": {"before the top": 0.12, "top": 0.02, "products": 0.11}, "top's_imaginary_wavenumber_with_the_rest_of_the_film_held_per_cm": 425, "bare_film": {"M's_neighbours_Å": "H 1.49, N 1.69, N 1.79, N 1.79", "X's_neighbours_Å": "H 1.02, Si 1.76, Si 1.79", "angles_at_X_from_M_degrees": [119, 126], "distances_Å": {"M–X": 1.79}, "Bader_charges": {"M": 3.0, "X": -1.95}, "gap_at_Γ_eV": {"r²SCAN+rVV10": 4.42, "PBE0-D3(BJ)": 6.19}}, "before the top": {"distances_Å": {"M–X": 1.8, "M–Y": 3.6, "Y–H": 0.98, "X–H": 2.53}, "Bader_charges": {"M": 3.0, "X": -1.94, "Y": -1.21, "H": 0.63}, "Y's_neighbours_Å": "H 0.98, C 1.44", "gap_at_Γ_eV": {"r²SCAN+rVV10": 4.33, "PBE0-D3(BJ)": 6.09}}, "top": {"distances_Å": {"M–X": 2.07, "M–Y": 1.84, "Y–H": 1.07, "X–H": 1.51}, "Bader_charges": {"M": 3.02, "X": -1.85, "Y": -1.32, "H": 0.62}, "gap_at_Γ_eV": {"r²SCAN+rVV10": 4.38, "PBE0-D3(BJ)": 6.07}}, "products": {"distances_Å": {"M–X": 2.81, "M–Y": 1.67, "Y–H": 1.74, "X–H": 1.02}, "Bader_charges": {"M": 3.04, "X": -1.69, "Y": -1.4, "H": 0.49}, "Y's_neighbours_Å": "C 1.42, Si 1.67", "gap_at_Γ_eV": {"r²SCAN+rVV10": 4.31, "PBE0-D3(BJ)": 6.0}}, "rates": {"25 °C": {"log10_prefactor_per_s": 14.4, "log10_rate_once_there_per_s": 8.1, "log10_rate_at_1_bar_per_s": 1.8, "its_range_over_the_methods": [-5.7, 1.8], "free_energy_of_reaction_eV": -0.25}, "400 °C": {"log10_prefactor_per_s": 13.6, "log10_rate_once_there_per_s": 10.8, "log10_rate_at_1_bar_per_s": 2.7, "its_range_over_the_methods": [-0.6, 2.7], "free_energy_of_reaction_eV": 0.45}, "900 °C": {"log10_prefactor_per_s": 13.4, "log10_rate_once_there_per_s": 11.8, "log10_rate_at_1_bar_per_s": 3.2, "its_range_over_the_methods": [1.3, 3.2], "free_energy_of_reaction_eV": 1.35}}}, "doubts": ["Some of these results are doubtful; see the notes after them."], "notes_on_the_results": {"doubts": ["With the gas taken from the path's start, the film relaxes to a form 0.13 eV over its first, so energies over the bare film may be too high by as much, and the barrier off by as much."]}}, {"cell": 2, "atoms_M_and_X": [35, 88], "chosen_for": "being typical", "outcome": "The path has 2 saddles. The barrier counts from another minimum of the molecule's, which lies 0.38 eV under the path's start. With the rest of the film held, the reacting atoms have no unstable vibration at the top, so their softest stands in for it, and any rate is rougher. The products' lowest form is 0.92 eV under the path's own end. M and X stay bonded in the products.", "over_the_free_gas_and_the_bare_film_eV": {"before the top": {"r²SCAN+rVV10": 0.57, "r²SCAN": 1.05, "rev-vdW-DF2": 0.74, "PBE0-D3(BJ)": 0.53}, "top": {"r²SCAN+rVV10": 3.23, "r²SCAN": 3.68, "rev-vdW-DF2": 3.38, "PBE0-D3(BJ)": 3.04}, "products": {"r²SCAN+rVV10": 2.31, "r²SCAN": 2.78, "rev-vdW-DF2": 2.48, "PBE0-D3(BJ)": 2.15}}, "barrier_eV": {"r²SCAN+rVV10": 2.65, "r²SCAN": 2.63, "rev-vdW-DF2": 2.64, "PBE0-D3(BJ)": 2.51}, "r²SCAN+rVV10": {"zero-point_energies_to_add_eV": {"before the top": 0.13, "top": 0.11, "products": 0.14}, "each_step's_start,_saddle_and_end_over_the_path's_start,_at_the_search's_settings,_eV": [[0.0, 0.35, 0.3], [0.31, 2.29, 2.29]], "bare_film": {"X's_neighbours_Å": "Si 1.76, Si 1.77, Si 1.82", "angles_at_X_from_M_degrees": [120, 122], "distances_Å": {"M–X": 1.76}, "Bader_charges": {"M": 3.08, "X": -2.3}, "gap_at_Γ_eV": {"r²SCAN+rVV10": 4.42, "PBE0-D3(BJ)": 6.19}}, "before the top": {"distances_Å": {"M–X": 1.76, "M–Y": 5.35, "Y–H": 0.98, "X–H": 4.34}, "Bader_charges": {"M": 3.08, "X": -2.29, "Y": -1.25, "H": 0.64}, "Y's_neighbours_Å": "H 0.98, C 1.43", "other_bonds_changed": {"made": {"Si–O(Y)": 1}}, "gap_at_Γ_eV": {"r²SCAN+rVV10": 4.39, "PBE0-D3(BJ)": 6.1}}, "top": {"distances_Å": {"M–X": 1.93, "M–Y": 1.88, "Y–H": 1.72, "X–H": 1.03}, "Bader_charges": {"M": 3.09, "X": -2.06, "Y": -1.32, "H": 0.48}, "gap_at_Γ_eV": {"r²SCAN+rVV10": 4.34, "PBE0-D3(BJ)": 6.1}}, "products": {"distances_Å": {"M–X": 1.92, "M–Y": 1.76, "Y–H": 3.31, "X–H": 1.02}, "Bader_charges": {"M": 3.11, "X": -1.98, "Y": -1.38, "H": 0.43}, "Y's_neighbours_Å": "C 1.40, Si 1.76", "gap_at_Γ_eV": {"r²SCAN+rVV10": 4.21, "PBE0-D3(BJ)": 5.94}}, "rates": {"25 °C": {"log10_prefactor_per_s": 12.9, "log10_rate_once_there_per_s": -31.9, "log10_rate_at_1_bar_per_s": -53.5, "its_range_over_the_methods": [-61.2, -50.3], "free_energy_of_reaction_eV": 3.03}, "400 °C": {"log10_prefactor_per_s": 12.7, "log10_rate_once_there_per_s": -7.2, "log10_rate_at_1_bar_per_s": -22.3, "its_range_over_the_methods": [-25.7, -20.9], "free_energy_of_reaction_eV": 3.79}, "900 °C": {"log10_prefactor_per_s": 12.6, "log10_rate_once_there_per_s": 1.2, "log10_rate_at_1_bar_per_s": -11.5, "its_range_over_the_methods": [-13.5, -10.7], "free_energy_of_reaction_eV": 4.77}}}, "doubts": ["Some of these results are doubtful; see the notes after them."], "notes_on_the_results": {"doubts": ["With the gas taken from the path's start, the film relaxes to a form 0.16 eV over its first, so energies over the bare film may be too high by as much, and the barrier off by as much.", "The path's stretches weren't all joined by saddles' own descents, so it may have a further hump.", "The path's own end is only 0.00 eV under its top, so the way on to the products' lowest form may pass higher."]}}, {"cell": 3, "atoms_M_and_X": [38, 59], "chosen_for": "being typical", "outcome": "The path has one saddle. The barrier counts from another minimum of the molecule's, which lies 0.58 eV under the path's start. M and X stay bonded in the products.", "over_the_free_gas_and_the_bare_film_eV": {"before the top": {"r²SCAN+rVV10": 1.34, "r²SCAN": 1.8, "rev-vdW-DF2": 1.55, "PBE0-D3(BJ)": 1.21}, "top": {"r²SCAN+rVV10": 2.48, "r²SCAN": 2.96, "rev-vdW-DF2": 2.62, "PBE0-D3(BJ)": 2.37}, "products": {"r²SCAN+rVV10": 2.1, "r²SCAN": 2.57, "rev-vdW-DF2": 2.25, "PBE0-D3(BJ)": 1.97}}, "barrier_eV": {"r²SCAN+rVV10": 1.14, "r²SCAN": 1.16, "rev-vdW-DF2": 1.07, "PBE0-D3(BJ)": 1.16}, "r²SCAN+rVV10": {"zero-point_energies_to_add_eV": {"before the top": 0.15, "top": 0.03, "products": 0.16}, "top's_imaginary_wavenumber_with_the_rest_of_the_film_held_per_cm": 891, "bare_film": {"X's_neighbours_Å": "Si 1.72, Si 1.74, Si 1.77", "angles_at_X_from_M_degrees": [111, 126], "distances_Å": {"M–X": 1.74}, "Bader_charges": {"M": 3.0, "X": -2.33}, "gap_at_Γ_eV": {"r²SCAN+rVV10": 3.98, "PBE0-D3(BJ)": 5.71}}, "before the top": {"distances_Å": {"M–X": 1.73, "M–Y": 4.38, "Y–H": 0.98, "X–H": 5.13}, "Bader_charges": {"M": 3.01, "X": -2.32, "Y": -1.22, "H": 0.64}, "Y's_neighbours_Å": "H 0.98, C 1.42", "gap_at_Γ_eV": {"r²SCAN+rVV10": 4.05, "PBE0-D3(BJ)": 5.78}}, "top": {"distances_Å": {"M–X": 1.82, "M–Y": 2.23, "Y–H": 1.27, "X–H": 1.2}, "Bader_charges": {"M": 2.99, "X": -2.2, "Y": -1.28, "H": 0.56}, "gap_at_Γ_eV": {"r²SCAN+rVV10": 4.11, "PBE0-D3(BJ)": 5.82}}, "products": {"distances_Å": {"M–X": 1.9, "M–Y": 1.84, "Y–H": 1.87, "X–H": 1.03}, "Bader_charges": {"M": 3.02, "X": -2.05, "Y": -1.38, "H": 0.47}, "Y's_neighbours_Å": "C 1.38, Si 1.84", "gap_at_Γ_eV": {"r²SCAN+rVV10": 4.11, "PBE0-D3(BJ)": 5.83}}, "rates": {"25 °C": {"log10_prefactor_per_s": 14.8, "log10_rate_once_there_per_s": -4.6, "log10_rate_at_1_bar_per_s": -39.5, "its_range_over_the_methods": [-47.5, -37.5], "free_energy_of_reaction_eV": 2.84}, "400 °C": {"log10_prefactor_per_s": 13.7, "log10_rate_once_there_per_s": 5.2, "log10_rate_at_1_bar_per_s": -16.0, "its_range_over_the_methods": [-19.5, -15.1], "free_energy_of_reaction_eV": 3.64}, "900 °C": {"log10_prefactor_per_s": 13.4, "log10_rate_once_there_per_s": 8.5, "log10_rate_at_1_bar_per_s": -7.8, "its_range_over_the_methods": [-9.9, -7.3], "free_energy_of_reaction_eV": 4.66}}}}], "run_times": ["r²SCAN+rVV10 relaxation of the film alone, in VASP, 3 runs (132 atoms): 137 to 197 s each on 16 vCPUs (AMD EPYC, Intel Xeon).", "a search for the reaction's paths with the learned potential PET-MAD and D3(BJ), 3 runs (138 atoms): 5,737 to 7,089 s each on 8 vCPUs (Intel Xeon).", "r²SCAN+rVV10 search for the saddle and its two sides, in VASP, with the learned potential PET-MAD choosing the steps, 6 runs (138 atoms): 1,308 to 13,079 s each on 16 vCPUs (AMD EPYC, Intel Xeon).", "r²SCAN+rVV10 relaxation of the products, in VASP, with the learned potential PET-MAD choosing the steps, 6 runs (138 atoms): 151 to 278 s each on 16 vCPUs (AMD EPYC, Intel Xeon).", "single points in r²SCAN+rVV10, then rev-vdW-DF2, then r²SCAN, then PBE0-D3(BJ), in VASP, 17 runs (6 to 138 atoms): 226 to 1,501 s each on 16 vCPUs (AMD EPYC, Intel Xeon).", "r²SCAN+rVV10 vibrations of the reacting atoms, by finite differences, in VASP, 19 runs (132 to 138 atoms): 558 to 3,127 s each on 16 vCPUs (AMD EPYC, Intel Xeon).", "r²SCAN+rVV10 single points with no spin, opposed spins and as a triplet, in VASP, 9 runs (138 atoms): 371 to 728 s each on 16 vCPUs (AMD EPYC, Intel Xeon).", "r²SCAN+rVV10 relaxation of the film once the gas is taken out, in VASP, with the learned potential PET-MAD choosing the steps, 5 runs (132 atoms): 365 to 500 s each on 16 vCPUs (AMD EPYC).", "r²SCAN+rVV10 relaxation and vibrations of the free gas, in VASP (6 atoms): 964 s on 16 vCPUs (AMD EPYC)."]}